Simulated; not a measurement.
{"formula": "Cu3PSe4", "space_group": "I-42m", "property": "elastic stiffness", "method": {"name": "r²SCAN, from the stresses under strains of about 1% with the atoms relaxed, at 0 K", "program": "dft", "known_error": "In our tests of r²SCAN on semiconductors and insulators without moments, the bulk modulus was typically 6% from the measured one (167 crystals), and the shear modulus 4%, mostly too high (57)."}, "notes": ["The constants are the independent ones, in Voigt's notation, with x along a and y in the plane of a and b.", "The first three moduli are a polycrystal's, as Hill's means of Reuss's and Voigt's bounds, and they give the sound speeds and the Debye temperature. The hydrostatic bulk modulus is a single crystal's, in the limit of zero pressure. The minimum conductivity is Cahill's estimate of what vibrations alone would carry in the same solid fully disordered, at high temperature, and isn't the crystal's.", "An elastically stable crystal can still have unstable vibrations.", "The remaining notes are on the crystal's structure and ground state.", "r²SCAN puts Cu's and Ag's filled d levels too high, so such a compound's gap is typically 0.6 to 1.1 eV too narrow, and can close."], "structure": {"cell": {"a": 5.497, "c": 10.826}, "sites": [["Cu", "2a", 0, 0, 0], ["Cu", "4d", 0, 0.5, 0.25], ["P", "2b", 0, 0, 0.5], ["Se", "8i", 0.239, 0.239, 0.3767]], "relaxed_in": "r²SCAN", "starting_structure": "a calculated one from the Open Quantum Materials Database"}, "values": {"bulk_modulus_GPa": 72.3, "shear_modulus_GPa": 30.2, "young_modulus_GPa": 79.6, "poisson_ratio": 0.32, "elastically_stable": true, "elastic_constants_GPa": {"C11": 98.5, "C12": 57.6, "C13": 60.9, "C33": 94.9, "C44": 42.3, "C66": 40.7}, "density_g_per_cm3": 5.46, "hydrostatic_bulk_modulus_GPa": 72.3, "bulk_modulus_bounds_GPa": [72.3, 72.3], "shear_modulus_bounds_GPa": [27.9, 32.6], "universal_anisotropy_index": 0.84, "bulk_over_shear_modulus": 2.39, "young_moduli_along_x_y_z_GPa": [53.6, 53.6, 47.4], "linear_compressibilities_along_x_y_z_per_TPa": [4.6, 4.6, 4.64], "longitudinal_sound_speed_km_per_s": 4.54, "transverse_sound_speed_km_per_s": 2.35, "mean_sound_speed_km_per_s": 2.63, "debye_temperature_K": 287, "minimum_lattice_thermal_conductivity_W_per_m_K": 0.69}, "ground_state": {"method": "r²SCAN", "program": "dft", "energy_above_hull_meV_per_atom": 0, "magnetic_order": "none"}, "run_times": {"this_property": ["r²SCAN relaxation in a fixed cell for the elastic constants, 4 runs (8 atoms, 13×13×13 k-mesh, 5 steps): 2.2 to 6.9 min each on 16 vCPUs (AMD EPYC), summing to 17 min."]}}